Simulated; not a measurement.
{"formula": "InAlP2Se8", "space_group": "P222", "property": "spin–orbit splittings at the band edges", "method": {"name": "r²SCAN with spin–orbit coupling", "program": "dft", "known_error": "In our tests on 11 semiconductors with no atom heavier than tellurium, r²SCAN's split-off energies were typically 5% under the measured ones (in Carrier and Wei, arXiv:cond-mat/0403409), while its gaps are usually too narrow, and its spin splittings have had only one test against measurement (Sakano et al., arXiv:1205.3005)."}, "notes": ["The bands, and so the gap, were made self-consistent with spin–orbit coupling, with no atom moved.", "Coordinates of k are in the reciprocal axes of the conventional cell.", "The remaining notes are on the crystal's structure and ground state.", "The gap in r²SCAN+rVV10 is typically 20 to 30% too narrow, by our tests."], "values": {"r²SCAN_gap_without_the_coupling_eV": 2.02, "r²SCAN_gap_with_the_coupling_eV": 2.03, "valence_top_at": "zone-boundary point k = (0, 0.5, 0)", "conduction_bottom_at": "near k = (0.33, 0.5, 0)", "valence_spin_splitting_meV": 0, "valence_spin_splitting_coefficient_α_eV_Å": 0.05, "conduction_spin_splitting_meV": 4}, "structure": {"cell": {"a": 6.009, "b": 6.404, "c": 9.333}, "sites": [["In", "1a", 0, 0, 0], ["Al", "1g", 0, 0.5, 0.5], ["P", "1c", 0, 0.5, 0], ["P", "1h", 0.5, 0.5, 0.5], ["Se", "4u", 0.2202, 0.2906, 0.1293], ["Se", "4u", 0.2709, 0.2908, 0.6208]], "relaxed_in": "r²SCAN+rVV10", "starting_structure": "a calculated one, made by putting other elements into a structure from the Materials Project or the Crystallography Open Database and relaxing it with the learned potential PET-OMat"}, "ground_state": {"method": "r²SCAN+rVV10", "program": "dft", "energy_above_hull_meV_per_atom": 81, "magnetic_order": "none"}, "notes_on_the_results": {"notes": ["Without the coupling, neither edge is a threefold level that lies clear of the other bands, so no split-off energy is given.", "Spins at the valence edge: the band's two branches lie within 1 meV of each other. Near the zone-boundary point k = (0, 0.5, 0) they part by 2αk, with a linear coefficient α of 0.05 eV Å along [0 1 0], under 0.05 along [1 0 0], and next to nothing at right angles to both. The spins point towards the point or away from it, in a radial pattern, one way where k lies along [0 0 1] and the other way where it lies across that. Their component along any one axis makes up at most 85% of their squared length, with each direction of k weighted by its splitting squared. Rashba's pattern makes up 0% of the spins' squared length, with the same weights.", "Spins at the conduction edge: the band's two branches lie 3.9 meV apart. The edge lies 0.174 Å⁻¹ from the zone-boundary point k = (0.5, 0.5, 0), where time reversal makes them meet, and 37 meV lower than the band there. That is more than the splitting, so the edge has been moved by something else, and no linear coefficient describes it. Close to that point the band's branches part by 2αk, with α of 0.06 eV Å along [1 0 0] and under 0.05 across it, which doesn't count as the edge's."]}, "run_times": {"this_property": ["r²SCAN single point, 2 runs (12 atoms): 14 s (24 k-points) and 31 s (96 k-points) on 4 vCPUs (AMD EPYC).", "r²SCAN single point with band energies (12 atoms, 24 k-points, bands at 67 k-points): 42 s on 16 vCPUs (AMD EPYC).", "r²SCAN single point with band energies (12 atoms, 24 k-points, bands at 38 k-points): 33 s on 4 vCPUs (AMD EPYC).", "r²SCAN+SOC single point with band energies (12 atoms, 24 k-points, with a search for the band edges over many further k-points): 1.8 min on 16 vCPUs (AMD EPYC).", "Together these used 45 vCPU-minutes."]}}